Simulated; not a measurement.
{"formula": "V12CrAl3", "space_group": "Pmmm", "property": "magnetic ordering temperature, exchange couplings and magnons", "method": {"name": "r²SCAN linear response, with a classical Monte Carlo", "program": "The DFT code and UppASD 6.0.2"}, "notes": ["The spins are turned slightly, with all the electrons free to relax, and the energy is mapped on E = −Σ J e·e over pairs of unit vectors, so a positive J favours parallel spins.", "The model leaves out anisotropy, which can hold a collinear order against a small gain.", "The Curie–Weiss temperature is much rougher than an ordering temperature, and can have the wrong sign where couplings compete.", "A coupling's neighbours are the number of such pairs that an atom of its first site has, on average.", "An element's sites are numbered as they come in the structure.", "The remaining notes are on the crystal's structure and ground state.", "r²SCAN puts the magnetic metals Cr, Fe and Co too low in energy beside many of their compounds, so one that has been made can seem unstable, most of all where that element is among its competing phases.", "r²SCAN can give a metal moments that are too large, or that the real one lacks, and can choose the wrong order."], "caution": "Some of these results are doubtful; see the notes after them.", "structure": {"cell": {"a": 4.774, "b": 4.784, "c": 9.491}, "sites": [["V", "2i", 0.2567, 0, 0], ["V", "2j", 0.2545, 0, 0.5], ["V", "2r", 0, 0.5, 0.1218], ["V", "2r", 0, 0.5, 0.3767], ["V", "4v", 0.5, 0.2555, 0.2448], ["Cr", "1f", 0.5, 0.5, 0], ["Al", "1h", 0.5, 0.5, 0.5], ["Al", "2q", 0, 0, 0.25]], "relaxed_in": "r²SCAN", "starting_structure": "a calculated one from the Alexandria database"}, "values": {"curie_temperature_K": null, "mean_field_temperature_K": null, "curie_weiss_temperature_K": -42, "model_keeps_the_order": false, "magnon_bandwidth_meV": null, "mean_spins_with_what_they_induce_μB": {"V2": 0.83, "V3": 0.5, "V5": 0.52, "Cr": 1.73}, "chief_couplings": [{"pair": "V3–V3", "distance_Å": 2.31, "neighbours": 1, "spins": "parallel", "J_meV": -13.2}, {"pair": "V3–V3", "distance_Å": 7.18, "neighbours": 1, "spins": "parallel", "J_meV": -8.4}, {"pair": "V5–V5", "distance_Å": 2.34, "neighbours": 1, "spins": "parallel", "J_meV": -6.3}, {"pair": "V5–V5", "distance_Å": 2.45, "neighbours": 1, "spins": "parallel", "J_meV": -9.8}, {"pair": "V2–V2", "distance_Å": 2.34, "neighbours": 1, "spins": "parallel", "J_meV": -13.8}, {"pair": "V2–V2", "distance_Å": 2.43, "neighbours": 1, "spins": "parallel", "J_meV": -10.9}, {"pair": "V5–Cr", "distance_Å": 2.6, "neighbours": 1, "spins": "opposed", "J_meV": -22.4}, {"pair": "V3–Cr", "distance_Å": 2.65, "neighbours": 2, "spins": "opposed", "J_meV": -17.4}, {"pair": "V2–V5", "distance_Å": 2.96, "neighbours": 4, "spins": "parallel", "J_meV": -2.8}, {"pair": "Cr–Cr", "distance_Å": 4.78, "neighbours": 2, "spins": "parallel", "J_meV": 24.0}, {"pair": "Cr–Cr", "distance_Å": 4.78, "neighbours": 2, "spins": "parallel", "J_meV": 14.7}]}, "ground_state": {"method": "r²SCAN", "program": "dft", "energy_above_hull_meV_per_atom": 78, "magnetic_order": "ferrimagnetic"}, "notes_on_the_results": {"notes": ["In this calculation it is a metal. The moments on V1 (0.33 μB) and V4 (0.23 μB) count as induced, and not as spins. Induced moments are by Hirshfeld's partitioning. The spins of Cr are given the atoms' own moments, by Hirshfeld's partitioning, since the DFT code's figure for the moment that turns with each is much smaller, or of the other sign. The magnons depend on that choice, and are rough.", "All of one atom's couplings add up to: V2 +27.4, V3 +34.6, V5 +30.3, Cr +298 meV. In such a sum each counts as positive where it favours this order. The model fades them out between 12 and 24 Å, and each sum is of the faded ones, though the chief couplings are given whole. In the model, parallel spins lie 45 meV per spin above this order, with the structure held.", "Cooled in UppASD, the model ends in a spiral or canted state, 0.49 meV per spin below this order. That gain is 1.6% of the cooled state's energy. In that state the V2–V2 pairs at 2.34 Å that are parallel in this order have a mean cosine of −0.05, and the V2–V2 pairs at 2.43 Å that are parallel in this order have a mean cosine of −0.05.", "In a classical Monte Carlo (UppASD) the cooled state orders at 332 K, against 536 K in mean field. Since that state isn't the collinear order that was calculated, neither of its temperatures is given as a value. Pairs with the small moments of V2, V3 and V5 carry 92% of the couplings. Such moments change their size as they turn, which the model leaves out, so the temperatures are rough. In a ferrimagnet the Curie–Weiss temperature describes only the susceptibility far above the transition, and says little about the transition itself.", "The response is on a k-mesh of 432 points, with a smearing of 0.1 eV.", "A metal's distant couplings converge slowly. In our test on 142 metals of up to 16 atoms, by the force theorem, a k-mesh 1.5 times as fine, with the couplings faded out by 36 Å, changed the mean-field temperature by a median 1%. It changed those stiffnesses and magnon speeds that we would give as values by a median 3%, and one in ten by over 14%, and it reversed the order's stability against small turns in 9 of the metals."]}, "run_times": {"this_property": ["r²SCAN single point (16 atoms, 64 k-points, spin-polarised, light settings): 21 s on 4 vCPUs (AMD EPYC).", "r²SCAN single point with exchange couplings (16 atoms, 432 k-points, spin-polarised): 21 min on 16 vCPUs (Intel Xeon).", "UppASD, classical Heisenberg Monte Carlo temperature scan with the model's ground state (9 spins and 10,835 couplings per cell, supercells of some thousands of spins): 10 min on 4 vCPUs (AMD EPYC).", "Together these used 6.2 vCPU-hours."]}}